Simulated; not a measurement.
{"formula": "Sc6FeTe2", "space_group": "P-62m", "property": "magnetic ordering temperature, exchange couplings and magnons", "method": {"name": "r²SCAN linear response, with a classical Monte Carlo", "program": "The DFT code and UppASD 6.0.2"}, "notes": ["The spins are turned slightly, with all the electrons free to relax, and the energy is mapped on E = −Σ J e·e over pairs of unit vectors, so a positive J favours parallel spins.", "The Curie–Weiss temperature is much rougher than an ordering temperature, and can have the wrong sign where couplings compete.", "A coupling's neighbours are the number of such pairs that an atom of its first site has, on average.", "An element's sites are numbered as they come in the structure.", "The values leave out spin–orbit coupling.", "The remaining notes are on the crystal's structure and ground state.", "r²SCAN can give a metal moments that are too large, or that the real one lacks, and can choose the wrong order."], "caution": "Some of these results are doubtful; see the notes after them.", "structure": {"cell": {"a": 7.71, "c": 3.853}, "sites": [["Sc", "3f", 0.3905, 0, 0], ["Sc", "3g", 0.7645, 0, 0.5], ["Fe", "1a", 0, 0, 0], ["Te", "2d", "1/3", "2/3", 0.5]], "relaxed_in": "r²SCAN", "starting_structure": "a calculated one from the Materials Project"}, "values": {"curie_temperature_K": 277, "mean_field_temperature_K": 476, "curie_weiss_temperature_K": 476, "model_keeps_the_order": true, "magnon_bandwidth_meV": 204, "mean_spins_with_what_they_induce_μB": {"Fe": 2.07}, "chief_couplings": [{"pair": "Fe–Fe", "distance_Å": 3.85, "neighbours": 2, "J_meV": 46.6}, {"pair": "Fe–Fe", "distance_Å": 7.71, "neighbours": 2, "J_meV": 3.1}, {"pair": "Fe–Fe", "distance_Å": 7.71, "neighbours": 6, "J_meV": 1.1}, {"pair": "Fe–Fe", "distance_Å": 8.62, "neighbours": 12, "J_meV": 0.9}]}, "ground_state": {"method": "r²SCAN", "program": "dft", "energy_above_hull_meV_per_atom": 0, "magnetic_order": "ferromagnetic"}, "notes_on_the_results": {"notes": ["In this calculation it is a metal. The moment on Sc2 (0.17 μB) counts as induced, and not as a spin. Induced moments are by Hirshfeld's partitioning.", "All of one atom's couplings add up to: Fe +123 meV. The model fades them out between 12 and 24 Å, and each sum is of the faded ones, though the chief couplings are given whole.", "In the model this order is stable against every small turn, so no spiral, canting or other order lies lower.", "The magnons are from linear spin-wave theory without anisotropy, and the stiffness D of ħω = Dq² is 597 meV Å², the geometric mean of three principal values that run from 460 to 1000. That is an exchange stiffness A of 2.5 pJ/m. But the long waves depend too much on distant couplings for that to be given as a value. The higher magnons would be broadened by the electrons' spin flips.", "The response is on a k-mesh of 637 points, with a smearing of 0.1 eV.", "A metal's distant couplings converge slowly. In our test on 142 metals of up to 16 atoms, by the force theorem, a k-mesh 1.5 times as fine, with the couplings faded out by 36 Å, changed the mean-field temperature by a median 1%. It changed those stiffnesses and magnon speeds that we would give as values by a median 3%, and one in ten by over 14%, and it reversed the order's stability against small turns in 9 of the metals."]}, "run_times": {"this_property": ["r²SCAN single point (9 atoms, 112 k-points, spin-polarised, light settings): 38 s on 4 vCPUs (Intel Xeon).", "r²SCAN single point with exchange couplings (9 atoms, 637 k-points, spin-polarised): 8.0 min on 16 vCPUs (Intel Xeon).", "UppASD, classical Heisenberg Monte Carlo temperature scan with the model's ground state and spin waves (1 spin and 150 couplings per cell, supercells of some thousands of spins): 2.8 min on 2 vCPUs (AMD EPYC).", "Together these used 2.3 vCPU-hours."]}}